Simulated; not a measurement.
{"formula": "Rh2CuIn", "space_group": "P4/mmm", "property": "optical response and colour of a metal", "method": {"name": "r²SCAN", "program": "dft", "known_error": "In our tests on 21 metals, its reflectance near 633 nm missed the measured one by 4 percentage points in the median, but by 19 to 28 in copper, TiN and AuAl₂, and in an earlier test by 38 in VN."}, "notes": ["The spectrum is that of independent particles, without local fields or spin–orbit coupling. The free electrons' damping isn't calculated, but taken as 0.1 eV. The transitions between bands are smeared by 0.1 eV, and their lifetimes, which would smooth peaks and dips, are left out.", "A reflectance is a flat surface's at normal incidence, and the colour is that of its mirror reflection in daylight. They and ε are means over polarisations. The film is free-standing and has that mean ε, and the sunlight is AM1.5G. The sphere is far smaller than the wavelength, and a value for a range is a mean over photon energy.", "r²SCAN puts the filled d bands of Cu too high, so any transitions from them begin too low, in a true metal by some tenths of an eV.", "The lowest plasmon is taken as the first energy at which ε₁ rises through zero with an ε₂ under 2, or under 5 if that zero is sharp."], "structure": {"cell": {"a": 3.12, "c": 5.99}, "sites": [["Rh", "2g", 0, 0, 0.2296], ["Cu", "1c", 0.5, 0.5, 0], ["In", "1d", 0.5, 0.5, 0.5]], "relaxed_in": "r²SCAN", "starting_structure": "a calculated one from the Alexandria database"}, "values": {"unscreened_plasma_energy_of_free_electrons_eV": 5.33, "least_unscreened_plasma_energy_over_polarisations_eV": 4.74, "polarisation_of_plasmon_and_onset": "across c", "lowest_plasmon_eV": null, "interband_onset_eV": null, "reflectance_percent": {"450 nm": 54, "550 nm": 55, "633 nm": 56, "650 nm": 56}, "permittivity_at_633_nm": {"ε1": -1.9, "ε2": 20}, "interband_ε2": {"0.5 eV": 51, "0.75 eV": 36, "1 eV": 24, "1.25 eV": 21, "1.5 eV": 18, "2 eV": 20, "3 eV": 12, "5 eV": 5.0}, "plasmonic_quality_−ε1/ε2_at_633_nm": 0.09, "colour_CIELAB": {"L*": 79, "a*": 0, "b*": 1, "C*": 1}, "sunlight_absorbed_by_an_opaque_piece_percent": 39, "daylight_through_a_10_nm_film_percent": 24, "width_of_hyperbolic_range_eV": 0.0, "absorption_of_a_small_sphere_in_water_um2_per_um3": {"400 to 700 nm": 17, "700 to 1350 nm": 6.3}, "mean_interband_ε2_from_800_to_2500_nm": 28}, "ground_state": {"method": "r²SCAN", "program": "dft", "energy_above_hull_meV_per_atom": 75, "magnetic_order": "none"}, "notes_on_the_results": {"notes": ["The free electrons' plasma energy is 5.33 eV (5.6 across c and 4.7 along c). The plasmon is given for light polarised across c, where the crystal conducts best. That polarisation's ε₁ first rises through zero at 4.74 eV, but with an ε₂ of 4.9 that is too damped to count as a plasmon. With such a loss a zero counts only if its width is under a fifth of its energy, and this one's width is 3.82 eV. That polarisation has no plasmon up to 24 eV.", "Up to 8 eV, the mean ε₂ of the transitions between bands has a local peak of 6.6 at 6.0 eV. For light polarised across c, the ε₂ of the transitions between bands is already over 1 at 0.3 eV, the lowest energy that is looked at, so no onset is given.", "Between 0.5 and 5 eV, a small sphere of it in water absorbs with its most prominent peak at 4.64 eV, where its cross-section for each volume is 70 μm² per μm³ and ε is −0.69 + 5.2i for the polarisation that absorbs most. The sphere's plasmon needs ε₁ near −3.5 and a small ε₂.", "From 7.48 eV to 7.77 eV, ε₁ is negative for one polarisation and positive for another, and that is the widest of several such stretches. But to count as hyperbolic it has to be larger in size than ε₂ in both, and no such range is 0.05 eV wide. Within that stretch it comes nearest at 7.59 eV, where ε is 0.31 + 6.1i across c and −0.32 + 6.1i along c.", "The remaining notes are on the crystal's structure and ground state.", "Another structure of this formula, one built by analogy with a form of Rh₂CuGa, in space group Fm-3m, lies 21 meV per atom below the crystal."]}, "run_times": {"this_property": ["r²SCAN single point with independent-particle optics (4 atoms, 980 k-points, 245-point k-mesh for the optics, 63 bands, k·p interpolation between the k-points): 48 s on 4 vCPUs (Intel Xeon)."]}}